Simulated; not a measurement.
{"formula": "RhPdPt2", "space_group": "P4/mmm", "property": "magnetic ordering temperature, exchange couplings and magnons", "method": {"name": "r²SCAN linear response, with a classical Monte Carlo", "program": "The DFT code and UppASD 6.0.2"}, "notes": ["The spins are turned slightly, with all the electrons free to relax, and the energy is mapped on E = −Σ J e·e over pairs of unit vectors, so a positive J favours parallel spins.", "The model leaves out anisotropy, which can hold a collinear order against a small gain.", "The Curie–Weiss temperature is much rougher than an ordering temperature, and can have the wrong sign where couplings compete.", "A coupling's neighbours are the number of such pairs that an atom of its first site has, on average.", "The values leave out spin–orbit coupling.", "The remaining notes are on the crystal's structure and ground state.", "The magnetic orders were compared without spin–orbit coupling, which is strong on Rh, and can change which is lowest.", "r²SCAN can give a metal moments that are too large, or that the real one lacks, and can choose the wrong order."], "caution": "Some of these results are doubtful; see the notes after them.", "structure": {"cell": {"a": 3.902, "c": 3.902}, "sites": [["Rh", "1a", 0, 0, 0], ["Pd", "1c", 0.5, 0.5, 0], ["Pt", "2e", 0, 0.5, 0.5]], "relaxed_in": "r²SCAN", "starting_structure": "a calculated one from the Alexandria database"}, "values": {"curie_temperature_K": null, "mean_field_temperature_K": null, "curie_weiss_temperature_K": 198, "model_keeps_the_order": false, "magnon_bandwidth_meV": null, "mean_spins_with_what_they_induce_μB": {"Rh": 0.6, "Pd": 0.39, "Pt": 0.24}, "chief_couplings": [{"pair": "Rh–Pd", "distance_Å": 2.76, "neighbours": 4, "J_meV": 9.6}, {"pair": "Rh–Pd", "distance_Å": 4.78, "neighbours": 8, "J_meV": 1.6}, {"pair": "Rh–Pt", "distance_Å": 2.76, "neighbours": 8, "J_meV": 4.6}, {"pair": "Pd–Pt", "distance_Å": 2.76, "neighbours": 8, "J_meV": 4.8}, {"pair": "Pt–Pt", "distance_Å": 2.76, "neighbours": 4, "J_meV": 2.8}, {"pair": "Rh–Rh", "distance_Å": 3.9, "neighbours": 6, "J_meV": -0.5}, {"pair": "Rh–Rh", "distance_Å": 5.52, "neighbours": 8, "J_meV": -3.7}, {"pair": "Rh–Rh", "distance_Å": 5.52, "neighbours": 4, "J_meV": -1.3}, {"pair": "Pd–Pd", "distance_Å": 3.9, "neighbours": 2, "J_meV": 1.6}, {"pair": "Pd–Pd", "distance_Å": 3.9, "neighbours": 4, "J_meV": -1.3}, {"pair": "Pd–Pd", "distance_Å": 5.52, "neighbours": 8, "J_meV": 2.9}, {"pair": "Pd–Pd", "distance_Å": 5.52, "neighbours": 4, "J_meV": 1.0}]}, "ground_state": {"method": "r²SCAN", "program": "dft", "energy_above_hull_meV_per_atom": 34, "magnetic_order": "ferromagnetic"}, "notes_on_the_results": {"notes": ["In this calculation it is a metal.", "All of one atom's couplings add up to: Rh +48.4, Pd +110, Pt +48.5 meV. The model fades them out between 12 and 24 Å, and each sum is of the faded ones, though the chief couplings are given whole.", "Cooled in UppASD, the model ends in a spiral with a period of about 39 Å, 0.17 meV per spin below this order. That gain is 0.5% of the cooled state's energy. In that state the Rh–Pt pairs at 8.28 Å that are parallel in this order have a mean cosine of +0.68, and the Rh–Rh pairs at 11.04 Å that are parallel in this order have a mean cosine of +0.54.", "In a classical Monte Carlo (UppASD) the cooled state orders at 191 K, against 276 K in mean field. Since that state isn't the collinear order that was calculated, neither of its temperatures is given as a value. Couplings from small turns may not hold so far from the calculated order, so they suggest only that turning some spins would lower it. Moments this small change their size as they turn, which the model leaves out, so the temperatures may be wrong by a factor of two or more.", "The response is on a k-mesh of 1,458 points, with a smearing of 0.1 eV.", "A metal's distant couplings converge slowly. In our test on 142 metals of up to 16 atoms, by the force theorem, a k-mesh 1.5 times as fine, with the couplings faded out by 36 Å, changed the mean-field temperature by a median 1%. It changed those stiffnesses and magnon speeds that we would give as values by a median 3%, and one in ten by over 14%, and it reversed the order's stability against small turns in 9 of the metals."]}, "run_times": {"this_property": ["r²SCAN single point (4 atoms, 250 k-points, spin-polarised, light settings): 6 s on 4 vCPUs (Intel Xeon).", "r²SCAN single point with exchange couplings (4 atoms, 1,458 k-points, spin-polarised): 14 min on 4 vCPUs (Intel Xeon).", "UppASD, classical Heisenberg Monte Carlo temperature scan with the model's ground state (4 spins and 7,848 couplings per cell, supercells of some thousands of spins): 20 min on 4 vCPUs (AMD EPYC).", "Together these used 2.3 vCPU-hours."]}}